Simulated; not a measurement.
{"formula": "BeCl2", "space_group": "Ibam", "property": "electronic permittivity and Born charges", "method": {"name": "HSE06 perturbation theory, with the ions held, on the structure from r²SCAN+rVV10", "program": "dft", "known_error": "In our tests of HSE06 on 19 crystals without moments, the electronic permittivity was typically 2% from the measured one, and at worst 35% too low."}, "notes": ["The indices and the reflectance, at normal incidence, hold well below the gap and above the vibrations, and the polarisability is by Clausius and Mossotti's relation. A single permittivity is a mean over directions, and the single index and the reflectance follow from the mean electronic permittivity. The principal indices are listed lowest first, and the birefringence is their spread.", "Tensors have x along a and y in the plane of a and b, and a Born tensor is that of the atom at its site's listed position, with a row for each direction of the field.", "The structure's stability wasn't tested in HSE06.", "The remaining notes are on the crystal's structure and ground state.", "A real form can lie above another if it is made at high pressure or temperature. DFT can also misrank two forms, as r²SCAN puts rutile above anatase, and hcp Co above bcc.", "The gap of a halide in r²SCAN+rVV10 is typically 25 to 35% too narrow, by our tests."], "caution": "Some of these results are doubtful; see the notes after them.", "structure": {"cell": {"a": 5.155, "b": 9.693, "c": 5.204}, "sites": [["Be", "4a", 0, 0, 0.25], ["Cl", "8j", 0.2129, 0.1135, 0]], "relaxed_in": "r²SCAN+rVV10", "starting_structure": "a measured one from the Crystallography Open Database"}, "values": {"electronic_permittivity": 2.59, "refractive_index": 1.61, "principal_refractive_indices": [1.576, 1.581, 1.667], "birefringence": 0.091, "reflectance_below_the_gap": 0.054, "electronic_polarisability_Å3_per_formula_unit": 5.37, "electronic_permittivity_tensor": [[2.48, 0, 0], [0, 2.5, 0], [0, 0, 2.78]], "born_charges_e": [{"site": "Be", "mean": 1.65, "tensor": [[1.34, 0, 0], [0, 1.34, 0], [0, 0, 2.26]]}, {"site": "Cl", "mean": -0.82, "tensor": [[-0.67, -0.35, 0], [-0.36, -0.67, 0], [0, 0, -1.13]]}]}, "measured": ["Measured on BeCl2 (phase not stated): refractive index 1.719 (293 K)."], "ground_state": {"method": "r²SCAN+rVV10", "program": "dft", "energy_above_hull_meV_per_atom": 16, "magnetic_order": "none"}, "notes_on_the_results": {"notes": ["Those differ slightly, which adds to the error of any difference between the runs, and can by itself fail a check.", "The field's first k-mesh was too coarse, so HSE06's response is from a finer one.", "The remaining notes are on the crystal's structure and ground state.", "The crystal lies 16 meV per atom above another structure of this formula, a measured one (COD 1526854) in space group I4_1/acd."]}, "run_times": {"this_property": ["HSE06 single point (6 atoms, 16 k-points): 4 s on 16 vCPUs (AMD EPYC).", "HSE06 DFPT permittivity and Born charges with their ground state (6 atoms, 16 k-points): 86 s on 16 vCPUs (AMD EPYC).", "HSE06 DFPT permittivity and Born charges with their ground state (6 atoms, 75 k-points, further k-points of its own for the field's response): 19 s on 16 vCPUs (AMD EPYC).", "Together these used 29 vCPU-minutes."]}}